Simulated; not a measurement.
{"formula": "AgHgS", "space_group": "C2/m", "property": "relaxed structure and formation energy", "method": {"name": "r²SCAN+rVV10", "program": "dft"}, "notes": ["A learned potential took the relaxation's first steps, and DFT finished it. No distortion of lower symmetry was looked for, except any that an order of spins or orbitals brings, so the crystal may be unstable against one.", "The values with spin–orbit coupling rest on a further run, with no atom moved. All the others leave it out.", "The hull is built from a list of measured and predicted phases of these elements, in the same method. Most of those were relaxed by a learned potential and then loosely by DFT, which in a few left the potential's cell as it was.", "In our tests the cohesive energies of 22 transition metals missed by 0.4 eV per atom on average, and a compound carries its elements' errors in proportion.", "Our list of phases has no other structure of this formula, so none was compared.", "r²SCAN+rVV10 puts Cu's and Ag's filled d levels too high, so such a compound's gap is typically 0.6 to 1.1 eV too narrow, and can close."], "structure": {"cell": {"a": 6.096, "b": 6.064, "c": 7.827, "beta": 107.19}, "sites": [["Ag", "4e", 0.25, 0.25, 0], ["Hg", "4i", 0.138, 0, 0.4019], ["S", "4i", 0.4214, 0, 0.2381]], "relaxed_in": "r²SCAN+rVV10", "before_relaxation": {"source": "a calculated one from the Alexandria database", "space_group": "C2/m", "cell": {"a": 6.365, "b": 6.586, "c": 7.699, "beta": 108.34}, "sites": [["Ag", "4e", 0.25, 0.25, 0], ["Hg", "4i", 0.1353, 0, 0.4004], ["S", "4i", 0.4049, 0, 0.2317]]}}, "values": {"formation_energy_eV_per_atom": -0.137, "energy_above_hull_meV_per_atom": 24, "cohesive_energy_eV_per_atom": 2.47, "band_gap_eV": 1.15, "gap_is_direct": false, "least_direct_gap_eV": 1.35, "density_g_per_cm3": 8.18, "volume_Å3_per_atom": 23.03, "magnetic_order": "none", "formation_energy_with_spin_orbit_eV_per_atom": -0.14, "band_gap_with_spin_orbit_eV": 1.09, "least_direct_gap_with_spin_orbit_eV": 1.34, "dimensions_of_bonding": 3, "is_polar": false, "nearest_neighbours_Å": {"Ag–S": 2.39, "Hg–S": 2.44}, "neighbours": {"Ag": "2 S at 2.39 Å (180° apart) and 4 Ag (2 at 3.03 and 2 at 3.05 Å)", "Hg": "2 S at 2.44 and 3.27 Å and 1 Hg at 2.59 Å [2 more S at 3.40 Å]", "S": "2 Ag at 2.39 Å and 2 Hg at 2.44 and 3.27 Å"}, "shortest_distances_of_other_pairs_Å": {"Ag–Hg": 3.66}, "lowest_mixture_of_other_formulas": [{"formula": "HgS", "space_group": "P3_221", "share_of_atoms": 0.667, "formation_energy_eV_per_atom": -0.242, "structure_is_from": "the Materials Project"}, {"formula": "Ag", "share_of_atoms": 0.333}], "energy_above_that_mixture_meV_per_atom": 24}, "notes_on_the_results": {"notes": ["The formation energy is relative to fcc Ag, solid Hg and orthorhombic S₈.", "No moments survive from a start with parallel spins.", "The band gap is indirect, from Γ to the zone-boundary point k = (1, 0, −0.5). The least direct gap lies at a point near k = (0.02, 0, 0.09). Here k is in the reciprocal axes of the conventional cell."], "on_the_method": {"known_error": "On compounds with a large volume per atom in our tests, it missed measured formation enthalpies by 0.06 eV per atom and volumes by 1.7% on average. Its competing phases and elements may have used any of our builds. Put on one zero, their energies agreed within 0.13 meV per atom in nine of ten, but about one magnetic run in fifty ended in another state."}}, "run_times": {"relaxation_and_ground_state": ["The learned potential PET-MAD, first guess at the structure, which DFT may not use (6 atoms): 10 s on 4 vCPUs (Intel Xeon).", "r²SCAN+rVV10 single point, 3 runs (6 atoms): from 4 s (48 k-points) to 11 s (288 k-points) on 4 vCPUs (Intel Xeon 6975P-C), summing to 24 s.", "r²SCAN+rVV10 relaxation, 2 runs (6 atoms): 7 s (72 k-points, 4 steps) and 22 s (60 k-points, 8 steps) on 4 vCPUs (Intel Xeon).", "r²SCAN+rVV10 single point with band energies, 3 runs (6 atoms, 72 k-points): from 4 s (bands at 20 k-points) to 16 s (bands at 114 k-points) on 4 vCPUs, summing to 24 s.", "r²SCAN+rVV10+SOC single point with band energies (6 atoms, 48 k-points, bands at 11 k-points): 12 s on 4 vCPUs (Intel Xeon 6975P-C).", "Together these used 6.6 vCPU-minutes."]}}